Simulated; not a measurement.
{"formula": "SrCaSi", "space_group": "Pnma", "property": "point defect", "of": {"defect": "Ca vacancy"}, "method": {"name": "HSE06 supercell at one k-point, with the atoms held where r²SCAN left them after a search in PBEsol, and corrected for its size", "program": "VASP 6.6.1, with our DFT code for the band gap and the permittivities, and pydefect 0.10.1 for the correction", "known_error": "This sort of defect wasn't checked systematically, but donors' levels deeper than 0.1 eV were 0.3 eV from measured ones on average, and anion vacancies' 0.5 eV."}, "notes": ["Charges from +4 to −2 were calculated, in a supercell of 48 atoms whose images lie 12.2 Å apart. There, at one mean-value k-point, away from Γ, VASP relaxed 25 defect structures with PBEsol, and then, with r²SCAN, the best at each charge that the defect held. A relaxation stops, often at its first step in the second functional, once it is predicted to gain under 4 meV more in the first or 8 meV in the second, and that gain is counted. One that runs out of steps may have up to 50 meV left. The size correction (after Kumagai and Oba) uses a static permittivity of 23 to 26 by axis.", "VASP then ran HSE06 on six of the defect's structures and on the perfect cell, with the atoms held. Those are the states that were stable in r²SCAN or might become so, and the hybrid hasn't tested any other charge. The valence-band top is the perfect cell's highest level, moved by r²SCAN's step from its k-point to the true top, and the gap of 0.9 eV is HSE06's by our DFT code."], "caution": "Some of these results are doubtful; see the notes after them.", "values": {"host_band_gap_eV": 0.86, "stable_charges": [4, 3, 2, -2], "transition_levels": [{"charges": "+4/+3", "above_valence_band_eV": 0.08, "below_conduction_band_eV": 0.78}, {"charges": "+3/+2", "above_valence_band_eV": 0.25, "below_conduction_band_eV": 0.61}, {"charges": "+2/-2", "above_valence_band_eV": 0.28, "below_conduction_band_eV": 0.58}]}, "structure": {"cell": {"a": 8.098, "b": 4.933, "c": 9.097}, "sites": [["Sr", "4c", 0.0222, 0.25, 0.1794], ["Ca", "4c", 0.1475, 0.25, 0.5744], ["Si", "4c", 0.2681, 0.25, 0.895]], "relaxed_in": "r²SCAN", "starting_structure": "a measured one from the Crystallography Open Database"}, "ground_state": {"method": "r²SCAN", "program": "our DFT code", "energy_above_hull_meV_per_atom": 0, "magnetic_order": "none"}, "notes_on_the_results": {"notes": ["As the Fermi level rises through the gap, the defect's charge goes from +4 to +3, then +2, then −2. (+4/+3) lies 0.08 eV above the valence-band top and 0.78 eV below the conduction-band bottom. (+3/+2) lies 0.25 eV above the valence-band top and 0.61 eV below the conduction-band bottom. (+2/−2) lies 0.28 eV above the valence-band top and 0.58 eV below the conduction-band bottom. It takes more than one electron at once (negative U), and there the charge +1 lies 0.29 eV higher, 0 lies 0.48 eV higher by a hydrogen-like estimate and −1 lies 0.22 eV higher by a hydrogen-like estimate.", "Counting from the valence-band top, the study from r²SCAN's energies, in the same gap, has (+4/+3) at 0.06 eV; (+3/−2) at 0.24 eV. Not all of that study's levels are settled.", "At a charge of −2, its 4 nearest Si (at first 3.04 to 3.09 Å away) move about 0.2 Å outwards, its 2 nearest Sr (at first 3.60 Å away) move about 0.3 Å inwards, and its 2 nearest Ca (at first 3.69 Å away) move about 0.05 Å inwards. At a charge of +2, one Si atom nearby moves 3.4 Å, into the empty site, and then has 3 Si at 2.60 to 2.68 Å. At a charge of +3, with one unpaired electron, one Si atom nearby moves 3.4 Å, into the empty site, and then has 3 Si at 2.57 to 2.64 Å. At a charge of +4, one Si atom nearby moves 3.6 Å, into the empty site, and then has 3 Si at 2.46 to 2.51 Å.", "At a charge of 0 or above, the vacancy's holes can bond the anions around it in many ways. So further starting structures brought those anions together, or moved one towards the empty site. The most promising new structures, if any, were also relaxed in r²SCAN, and count where it finds them clearly lower. A still lower one isn't ruled out. That near the valence-band top, and at so high a charge, (+4/+3), (+3/+2) and (+2/−2) may not lie in the gap at all, given the error of the correction for the cell's size.", "At a charge of +2, +3 and +4 it has in effect become Si on Ca's site beside a vacancy of Si. No barrier to that change was calculated, so a plain vacancy may persist, with other levels. Only the nearest neighbours are listed, so longer bonds may be left out.", "The charge +3 is stable by only 0.08 eV, which is within this method's error, so it may not be stable at all.", "The remaining notes are on the crystal's structure and ground state.", "At its size, the gap in r²SCAN is typically 20 to 40% too narrow, by our tests, and can be under half the real one."]}, "run_times": {"this_property": ["Our DFT code, r²SCAN single point (12 atoms, 45 k-points): 8 s on 4 vCPUs (AMD EPYC).", "Our DFT code, HSE06 single point with band energies (12 atoms, 54 k-points, bands at 3 k-points): 2.5 min on 16 vCPUs (AMD EPYC).", "Our DFT code, r²SCAN single point with band energies (12 atoms, 54 k-points, bands at 4 k-points): 9 s on 4 vCPUs (AMD EPYC).", "Our DFT code, r²SCAN DFPT Γ-point phonons, permittivity and Born charges with their ground state (12 atoms, 108 k-points, 500-point k-mesh for the density and further k-points of its own for the field's response): 2.3 min on 16 vCPUs (AMD EPYC).", "pydefect, finite-size charge corrections, 30 runs: 2 to 3 s each on 4 vCPUs (AMD EPYC), summing to 65 s.", "Its runs, timed or not, include those on the perfect crystal, and the semilocal search for the defect's structures."]}}